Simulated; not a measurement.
{"formula": "CsTl2CuCl5", "space_group": "I422", "property": "magnetic ground state among collinear orders", "method": {"name": "r²SCAN+U+rVV10 (U = 3 eV on Cu)", "program": "dft", "known_error": "It can choose the wrong order, or give one to a crystal that really has none, and on three antiferromagnets of divalent Cu in our tests, r²SCAN with a U made the strongest coupling 1.3 to 1.9 times the measured one. Its competing phases and elements may have used any of our builds. Put on one zero, their energies agreed within 0.13 meV per atom in nine of ten, but about one magnetic run in fifty ended in another state."}, "notes": ["The moments are spins alone, and a site's is that within a sphere whose radius is about 0.4 of its atom's shortest bond.", "A label such as Cl2 counts that element's sites, in the structure's order.", "The values with spin–orbit coupling rest on a further run, with no atom moved and the spins started along c. All the others leave it out.", "In our tests on five chlorides and bromides, the gap in r²SCAN with a U was up to 1.5 eV too narrow.", "Where Cu is beyond divalent, the gap and the moments can be false: r²SCAN with a U gave both to LaCuO₃, whose films are paramagnetic metals (Wang et al., arXiv:2504.07369, 2025).", "With a U, an order of the d orbitals can distort a crystal far more than it really does."], "caution": "Some of these results are doubtful; see the notes after them.", "values": {"magnetic_order": "antiferromagnetic", "kind_of_order_is_decided_in_this_method": true, "net_moment_μB_per_formula_unit": 0.0, "site_moments_μB": {"Cu": [0.55, -0.55], "Cl2": [0.06, -0.06]}, "with_spin_orbit": {"sizes_of_spin_moments_μB": {"Cu": 0.55}}, "without_it_on_the_same_k_points": {"sizes_of_spin_moments_μB": {"Cu": 0.55}}, "list_of_orders": [{"order": "the ground state's order (spins opposed in half of the Cu–Cu pairs at 5.99 Å and all at 7.18 Å)", "energy_meV_per_magnetic_atom": -4.9}, {"order": "spins opposed in all of the Cu–Cu pairs at 5.99 Å and all at 7.18 Å", "energy_meV_per_magnetic_atom": -4.5}, {"order": "spins opposed in none of the Cu–Cu pairs at 5.99 Å and all at 7.18 Å", "energy_meV_per_magnetic_atom": -4.3}, {"order": "spins opposed in half of the Cu–Cu pairs at 5.99 Å and half at 7.18 Å", "energy_meV_per_magnetic_atom": -2.7}, {"order": "parallel spins", "energy_meV_per_magnetic_atom": 0}]}, "structure": {"cell": {"a": 8.47, "c": 14.339}, "sites": [["Cs", "2a", 0, 0, 0], ["Cs", "2b", 0, 0, 0.5], ["Tl", "8j", 0.166, 0.666, 0.25], ["Cu", "4c", 0, 0.5, 0], ["Cl", "4e", 0, 0, 0.2576], ["Cl", "16k", 0.1299, 0.3463, 0.1022]], "relaxed_in": "r²SCAN+U+rVV10 (U = 3 eV on Cu)", "starting_structure": "a calculated one from the Alexandria database"}, "ground_state": {"method": "r²SCAN+U+rVV10", "program": "dft", "energy_above_hull_meV_per_atom": 24}, "notes_on_the_results": {"notes": ["By their coarse meshes of k-points, the list's energies can be several meV off.", "The crystal's relaxation began in space group I4/mcm with 18 atoms in the primitive cell, and didn't keep that symmetry.", "Spins are opposed in half of the Cu–Cu pairs at 5.99 Å and in all at 7.17 Å.", "This is the lowest state found from eight collinear starts. The list's distances and energies, per Cu, are from rougher runs with fewer k-points, on the structure relaxed from parallel spins. With the two compared states relaxed and with the full k-points, this state lies 5.0 meV per Cu below parallel spins. The list leaves out further states, from −0.8 up.", "The electrons with a U may settle in several states, and this is the lowest that a search found in this cell. The orbitals with a U have less symmetry than the starting structure, and the atoms were free to follow. A run that starts from free atoms' orbitals, with high parallel spins, ends instead in a metal. That lies 13 meV per atom above the lowest state that a search of the orbitals finds, with both on a starting guess that a learned potential had relaxed and DFT hadn't.", "The ground state's band edges weren't searched for again with spin–orbit coupling, so its gap with that may be too wide."]}}